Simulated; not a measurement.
{"formula": "Rb2MgSe2", "space_group": "Ibam", "property": "Bader charges", "method": {"name": "r²SCAN+rVV10, with Bader's analysis of the density", "program": "our DFT code", "known_error": "In our tests on over 100 crystals, our DFT code's and VASP's mean charges of an element differed by 0.01 e in the median, and by about 0.3 e at most, in perchlorates, where our DFT code's match a calculation with all the electrons."}, "notes": ["A Bader charge is not an oxidation state: in a salt it's usually smaller, and in an alloy it also counts how the atoms share the space.", "Our own script averages the atoms' charges, and gives any maximum of the density on a bond between two like atoms of a non-metal or metalloid to those atoms.", "The remaining notes are on the crystal's structure and ground state.", "The gap in r²SCAN+rVV10 is typically 20 to 30% too narrow, by our tests."], "values": {"mean_charges_e": {"Rb": 0.79, "Mg": 1.63, "Se": -1.61}, "mean_basin_volumes_Å3": {"Rb": 30.6, "Mg": 6.5, "Se": 48.9}}, "structure": {"cell": {"a": 7.317, "b": 13.668, "c": 6.628}, "sites": [["Rb", "8j", 0.1586, 0.3523, 0], ["Mg", "4a", 0, 0, 0.25], ["Se", "8j", 0.1913, 0.1027, 0]], "relaxed_in": "r²SCAN+rVV10", "starting_structure": "a calculated one, made by putting other elements into a structure from the Materials Project or the Crystallography Open Database and relaxing it with the learned potential PET-OMat"}, "ground_state": {"method": "r²SCAN+rVV10", "program": "our DFT code", "energy_above_hull_meV_per_atom": 0, "magnetic_order": "none"}, "run_times": {"this_property": ["Our DFT code, r²SCAN+rVV10 single point with Bader charges (10 atoms, 135 k-points): 45 s on 4 vCPUs (Intel Xeon)."]}}